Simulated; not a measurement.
{"subject": "A step of wet etching: the Si–Si bond of Si(OH)₃–SiH₃, attacked in water by HO₂⁻, as an oxidant, with 2 further water molecules", "context": "The cluster is a free molecule that stands for one site of silicon, with no lattice to hold it. The etchant is met in the SC-1 clean. Clusters and etchants are crossed systematically, so this needn't be a workable etch, and one step's rate isn't a film's etch rate.", "cluster_smiles": "O[Si:1](O)(O)[SiH3:2]", "etchant_smiles": "[O-:3][OH:4]", "numbered_atoms": "1 is the centre, 2 leaves it, and 3 or an atom like it attacks, and parts from 4. Protons on N, O, S and halogens are free to move, so the names are of the starting forms.", "total_charge": -1, "method": {"search": "A learned potential (OrbMol-v2), with a correction for the solvent that we fitted to DFT, searched at random for the complexes, intermediates and saddles, with protons passing directly or by way of the other molecules. It kept only paths on which the named etchant breaks the named bond, though a water may bind the centre too, and which leave the cluster's other bonds whole. So an attack by another of the molecules, on another bond or on a capping group may be faster. Most of that search ran on a quicker network that we taught to copy the potential, which then refined the lowest. All structures are closed shells, so no path by way of radicals, or of the solid's own electrons and holes, was searched.", "structures_and_vibrations": "B3LYP-D4 in PySCF, in a C-PCM continuum of water with SMD's radii (but at least 2 Å for metals), then converged the lowest candidates, followed each saddle downhill to both its ends by relaxations in short steps, and gave the vibrations, by differences of its forces. Its basis is def2-SVP on H to F, and def2-TZVP on heavier atoms without the main groups' f functions, with diffuse functions on N, chalcogens and halogens. Every structure, vibration and energy here is from DFT or beyond. ", "energies": "Final energies are single points by PySCF, in the def2-TZVPD basis with density fitting, in SMD's continuum of water at 25 °C, with SMD18's radii for Br and I and at least 2 Å for each metal. Elements past Kr have def2's scalar-relativistic core potentials, and there is no other relativity, no spin–orbit coupling and no counterpoise correction. The second continuum is C-PCM, with 1.2 times the van der Waals radii (1.32 Å for H, and at least 2.4 Å for metals) and no surface tensions. The values in a vacuum are on the same structures. There most ions with two or more negative charges don't bind their last electrons, which only the basis holds in. CCSD(T) is a composite estimate of its basis limit in a vacuum, with ωB97M-V's solvation energy added: Hartree–Fock in quadruple zeta, MP2's correlation extrapolated from triple and quadruple zeta (both by PySCF), and Psi4's DLPNO-CCSD(T) less its local MP2 in triple zeta, with its normal cut-offs, but for a tight one on pairs and looser ones on triples. The bases are jun-cc-pV(n+d)Z for H, B to F and Al to Cl, cc-pwCVnZ for the d block, and aug-cc-pwCVnZ less its highest diffuse shell for the heavier p block, with core potentials from Cu on. The d block's outer cores and the heavier p block's d shells are correlated, and other cores are frozen. On 14 small reactions of ours, the local approximation was 0.014 eV (0.6% of their mean size) from canonical CCSD(T) on average, and at most 0.04 eV (3%), and bound every complex a little too weakly.", "charges_and_bond_orders": "Charges, Wiberg's bond orders (both in intrinsic atomic orbitals) and frontier levels are ωB97M-V's in SMD. Atoms are numbered by their lines in that point's own structure, and angles are in degrees.", "free_energies": "A free energy adds to each method's energy the zero-point and thermal terms of a rigid rotor and harmonic oscillator, with Grimme's free-rotor entropy for soft modes, at 1 mol/L. Each state is the lowest arrangement that was found for it, with no symmetry number or entropy of conformers, so values are for one bond. Changes of conformer and of hydrogen bonds, the moves of protons away from an intermediate's centre or within the reactants' and products' complexes, and a metal's uptake of water are all taken to be fast.", "barriers_and_rates": "The barrier is the largest rise in free energy along the path, from the separate reactants, their complex, or any intermediate that is reached before that rise's top. B3LYP-D4, with estimated thermal terms, judges which minima off the path are so reached. But where such a minimum seemed deep enough to raise the barrier, and its way in lay within about 30 kJ/mol of that top, ωB97M-V at 25 °C settles it for all methods. Every method's barrier is along the path that is lowest by ωB97M-V, which needn't be its own lowest. Rates are Eyring's, with no tunnelling or recrossing. The continuum is that of pure water at 25 °C at every temperature, which is a rough stand-in for a hot or concentrated bath, and its own entropy is counted in the energy. Bringing molecules together costs a gas's entropy here, so a barrier from the separate reactants probably grows too fast with temperature, by roughly 15 kJ/mol in 100 K, and these rates give no reliable activation energy."}, "known_errors": "These calculations missed their check against measurements, in every method. On 31 measured rates of molecules in water, ωB97M-V's barriers are 13 kJ/mol (17%) off on average, which is over a hundredfold in rate. It orders 49 of 53 clearly different pairs of molecules' rates rightly, but its differences are about as far off as the measured ones are large. Against 19 etch rates of Si, Ge and their compounds, each taken as one site's barrier, it's 27 kJ/mol (30%) off, and orders only 16 of 21 clear pairs rightly, so it doesn't predict selectivities. Its 22 activation energies are 30 kJ/mol (51%) too low on average. No molecule tested an oxidation, fluoride's attack on Si, or any bond of Si or Ge but Si–O, and nothing tested HfO₂, ZrO₂, a low-k film or any III–V compound but AlN. For Si–Si and Si–H bonds, ωB97M-V's barriers are 4 kJ/mol (5%) off on average against five etch rates of silicon, in baths with no oxidant. In our oxidations by peroxides, ωB97M-V is on average 14 kJ/mol (about 12% of the barrier) above CCSD(T) at 100 highest saddles whose O–O is over 1.7 Å, by up to 49, but on average level with it at 292 shorter ones. So a barrier with a long O–O is probably too high, and its choice between two mechanisms with unlike O–O lengths is unreliable. The products' complex is the lowest oxidised form that was found, which may lie further steps beyond the last saddle. In our own tests, three new searches in place of the one, with an earlier and less thorough way of following them up, moved 102 barriers by 4 kJ/mol (6%) on average, 13 of them by over 10, and by at most 26. Converging and vibrating the structures again in a triple-zeta basis on every atom moved 21 smaller cases' barriers by 1.2 kJ/mol (1.4%) on average, and by at most 4. The forces leave out the grid's response. Adding it, on a finer grid, moved 34 structures' free energies by 0.3 kJ/mol on average (0.4% of a typical barrier), and by at most 3.", "separate_reactants": {"about": "The zero of every level is the cluster alone at 1 mol/L, and the etchant together with its waters at 1 mol/L, each in the continuum.", "cluster": {"centre": "Si2", "centre's_charge": 1.56, "centre's_neighbours": [{"atoms": "Si2–Si5", "group": "SiH₃, which leaves", "length_ang": 2.341, "bond_order": 0.9, "charge": 0.3}, {"atoms": "Si2–O1", "group": "OH", "length_ang": 1.649, "bond_order": 0.74, "charge": -0.91, "hydrogen_bonds_accepted": 0, "angle_from_the_leaving_atom": 114}, {"atoms": "Si2–O3", "group": "OH", "length_ang": 1.648, "bond_order": 0.76, "charge": -0.91, "hydrogen_bonds_accepted": 0, "angle_from_the_leaving_atom": 105}, {"atoms": "Si2–O4", "group": "OH", "length_ang": 1.649, "bond_order": 0.74, "charge": -0.91, "hydrogen_bonds_accepted": 0, "angle_from_the_leaving_atom": 114}], "highest_filled_eV": -10.131, "lowest_empty_eV": 0.69}, "etchant_with_its_waters": {"molecules": "HO₂⁻ + 2 H₂O", "highest_filled_eV": -8.698}}, "mechanism": "oxidation in several steps", "lowest_path_found": [{"point": "the reactants' complex", "molecules": "Si₂H₅O₃⁻ + H₂O₂ + 2 H₂O", "free_energy_at_25_C_kJ_per_mol": {"ωB97M-V": -7.5, "PBE0-D3(BJ)": -12.4, "r²SCAN-D4": -16.6, "LC-ωPBE-D3(BJ)": -3.5, "CCSD(T)": -7.2, "ωB97M-V in C-PCM": -17.1}, "energy_without_thermal_terms_by_ωB97M-V_kJ_per_mol": -79.7, "centre": "Si2", "centre's_charge": 1.54, "centre's_neighbours": [{"atoms": "Si2–Si5", "group": "SiH₃, which leaves", "length_ang": 2.355, "bond_order": 0.86, "charge": 0.22}, {"atoms": "Si2–O1", "group": "OH", "length_ang": 1.672, "bond_order": 0.69, "charge": -0.93, "hydrogen_bonds_accepted": 0, "angle_from_the_leaving_atom": 108}, {"atoms": "Si2–O3", "group": "O", "length_ang": 1.596, "bond_order": 0.95, "charge": -1.08, "hydrogen_bonds_accepted": 2, "angle_from_the_leaving_atom": 111}, {"atoms": "Si2–O4", "group": "OH", "length_ang": 1.665, "bond_order": 0.7, "charge": -0.95, "hydrogen_bonds_accepted": 0, "angle_from_the_leaving_atom": 109}]}, {"point": "saddle 1", "what": "Between the two ends of its descents, Si2–O7 forms.", "unstable_mode_per_cm": "70i", "that_mode_mostly_changes": ["Si2–O7"], "free_energy_at_25_C_kJ_per_mol": {"ωB97M-V": 13.0, "PBE0-D3(BJ)": 18.6, "r²SCAN-D4": 11.5, "LC-ωPBE-D3(BJ)": 20.4, "CCSD(T)": 16.0, "ωB97M-V in C-PCM": 7.3}, "energy_without_thermal_terms_by_ωB97M-V_kJ_per_mol": -55.1, "centre": "Si2", "centre's_charge": 1.53, "centre's_neighbours": [{"atoms": "Si2–Si5", "group": "SiH₃, which leaves", "length_ang": 2.341, "bond_order": 0.87, "charge": 0.25}, {"atoms": "Si2–O1", "group": "OH", "length_ang": 1.709, "bond_order": 0.62, "charge": -0.95, "hydrogen_bonds_accepted": 0, "angle_from_the_leaving_atom": 102}, {"atoms": "Si2–O3", "group": "OH", "length_ang": 1.67, "bond_order": 0.71, "charge": -0.93, "hydrogen_bonds_accepted": 0, "angle_from_the_leaving_atom": 117}, {"atoms": "Si2–O4", "group": "OH", "length_ang": 1.669, "bond_order": 0.71, "charge": -0.91, "hydrogen_bonds_accepted": 0, "angle_from_the_leaving_atom": 119}, {"atoms": "Si2–O7", "group": "O(O)", "length_ang": 2.172, "bond_order": 0.28, "charge": -0.53, "hydrogen_bonds_accepted": 2, "angle_from_the_leaving_atom": 79}], "other_imaginary_modes_counted_as_real_per_cm": ["39i"]}, {"point": "intermediate 1", "what": "an adduct", "molecules": "Si₂H₇O₅⁻ + 2 H₂O", "free_energy_at_25_C_kJ_per_mol": {"ωB97M-V": 1.1, "PBE0-D3(BJ)": 8.5, "r²SCAN-D4": -2.1, "LC-ωPBE-D3(BJ)": 13.4, "CCSD(T)": 1.3, "ωB97M-V in C-PCM": -8.8}, "energy_without_thermal_terms_by_ωB97M-V_kJ_per_mol": -73.8, "centre": "Si2", "centre's_charge": 1.53, "centre's_neighbours": [{"atoms": "Si2–Si5", "group": "SiH₃, which leaves", "length_ang": 2.376, "bond_order": 0.82, "charge": 0.25}, {"atoms": "Si2–O1", "group": "OH", "length_ang": 1.745, "bond_order": 0.59, "charge": -0.96, "hydrogen_bonds_accepted": 0, "angle_from_the_leaving_atom": 88}, {"atoms": "Si2–O3", "group": "OH", "length_ang": 1.691, "bond_order": 0.69, "charge": -0.93, "hydrogen_bonds_accepted": 0, "angle_from_the_leaving_atom": 128}, {"atoms": "Si2–O4", "group": "OH", "length_ang": 1.707, "bond_order": 0.64, "charge": -0.89, "hydrogen_bonds_accepted": 1, "angle_from_the_leaving_atom": 119}, {"atoms": "Si2–O6", "group": "O(O)", "length_ang": 1.839, "bond_order": 0.49, "charge": -0.56, "hydrogen_bonds_accepted": 1, "angle_from_the_leaving_atom": 82}]}, {"point": "saddle 2", "what": "Between the two ends of its descents, Si5–O6 forms, Si2–Si5 breaks, O6–O7 breaks and H12 moves from O4 to O7.", "unstable_mode_per_cm": "414i", "that_mode_mostly_changes": ["O6–O7", "Si5–O6"], "free_energy_at_25_C_kJ_per_mol": {"ωB97M-V": 22.4, "PBE0-D3(BJ)": 16.0, "r²SCAN-D4": -11.9, "LC-ωPBE-D3(BJ)": 48.9, "CCSD(T)": 13.2, "ωB97M-V in C-PCM": 11.3}, "energy_without_thermal_terms_by_ωB97M-V_kJ_per_mol": -46.5, "centre": "Si2", "centre's_charge": 1.65, "centre's_neighbours": [{"atoms": "Si2–Si5", "group": "SiH₃, which leaves", "length_ang": 2.494, "bond_order": 0.6, "charge": 0.24}, {"atoms": "Si2–O1", "group": "OH", "length_ang": 1.69, "bond_order": 0.67, "charge": -0.93, "hydrogen_bonds_accepted": 0, "angle_from_the_leaving_atom": 89}, {"atoms": "Si2–O3", "group": "OH", "length_ang": 1.702, "bond_order": 0.63, "charge": -0.9, "hydrogen_bonds_accepted": 1, "angle_from_the_leaving_atom": 92}, {"atoms": "Si2–O4", "group": "OH", "length_ang": 1.707, "bond_order": 0.65, "charge": -0.96, "hydrogen_bonds_accepted": 0, "angle_from_the_leaving_atom": 166}, {"atoms": "Si2–O6", "group": "O(O)", "length_ang": 1.708, "bond_order": 0.66, "charge": -0.6, "hydrogen_bonds_accepted": 0, "angle_from_the_leaving_atom": 70}], "other_changing_bonds": [{"atoms": "Si5–O6", "length_ang": 2.502, "bond_order": 0.17}, {"atoms": "O6–O7", "length_ang": 1.633, "bond_order": 0.79}]}, {"point": "the products' complex", "molecules": "Si₂H₅O₄⁻ + 3 H₂O", "free_energy_at_25_C_kJ_per_mol": {"ωB97M-V": -554.3, "PBE0-D3(BJ)": -532.1, "r²SCAN-D4": -547.2, "LC-ωPBE-D3(BJ)": -541.3, "CCSD(T)": -562.7, "ωB97M-V in C-PCM": -561.6}, "energy_without_thermal_terms_by_ωB97M-V_kJ_per_mol": -622.5, "centre": "Si2", "centre's_charge": 1.88, "centre's_neighbours": [{"atoms": "Si2–Si5", "group": "SiH₃(O), which leaves", "length_ang": 3.118, "bond_order": 0, "charge": 1.04}, {"atoms": "Si2–O1", "group": "OH", "length_ang": 1.657, "bond_order": 0.7, "charge": -0.93, "hydrogen_bonds_accepted": 0}, {"atoms": "Si2–O3", "group": "O", "length_ang": 1.583, "bond_order": 0.96, "charge": -1.1, "hydrogen_bonds_accepted": 2}, {"atoms": "Si2–O4", "group": "OH", "length_ang": 1.653, "bond_order": 0.72, "charge": -0.95, "hydrogen_bonds_accepted": 0}, {"atoms": "Si2–O6", "group": "O(Si)", "length_ang": 1.661, "bond_order": 0.65, "charge": -1.03, "hydrogen_bonds_accepted": 0}]}], "barrier": {"at_25_C_kJ_per_mol": {"ωB97M-V": 29.9, "PBE0-D3(BJ)": 31.1, "r²SCAN-D4": 28.1, "LC-ωPBE-D3(BJ)": 52.3, "CCSD(T)": 23.3, "ωB97M-V in C-PCM": 28.4}, "range_over_the_methods_kJ_per_mol": 29.0, "that_range_as_percent_of_ωB97M-V's_barrier": 97, "by_ωB97M-V_it_runs": "from the reactants' complex to saddle 2", "its_parts_by_ωB97M-V_kJ_per_mol": {"energy_in_a_vacuum": 24.6, "the_continuum": 8.6, "zero_point_energy": -5.7, "thermal_enthalpy": -0.2, "minus_T_times_entropy": 2.5}, "the_same_rise_by_the_structures'_B3LYP-D4_kJ_per_mol": 35.9}, "rates": [{"celsius": 25, "barrier_by_ωB97M-V_kJ_per_mol": 29.9, "log10_of_the_rate_per_second_with_1_mol_per_L_of_etchant": {"ωB97M-V": 7.6, "PBE0-D3(BJ)": 7.4, "r²SCAN-D4": 7.9, "LC-ωPBE-D3(BJ)": 3.6, "CCSD(T)": 8.7, "ωB97M-V in C-PCM": 7.8}, "log10_of_the_dilute_rate_constant_from_the_separate_reactants_by_ωB97M-V_L_per_mol_s": 8.9}, {"celsius": 80, "barrier_by_ωB97M-V_kJ_per_mol": 33.3, "log10_of_the_rate_per_second_with_1_mol_per_L_of_etchant": {"ωB97M-V": 7.9, "PBE0-D3(BJ)": 8.3, "r²SCAN-D4": 8.7, "LC-ωPBE-D3(BJ)": 4.0, "CCSD(T)": 9.0, "ωB97M-V in C-PCM": 8.6}}], "net_reaction": {"about": "That bond's reaction with the neutral reagent, between separate molecules in the continuum with no explicit water, each at 1 mol/L but for water, which is pure. The path's own products may differ from these, as by taking up water. Against eight measured equilibria, ωB97M-V's net reactions are 28 kJ/mol (109%) too favourable for the four in which HF replaces a borate's OH, and 6 (47%) off on average for the rest.", "smiles": "OO + O[Si](O)(O)[SiH3] >> O + O[Si](O)(O)O[SiH3]", "free_energy_at_25_C_kJ_per_mol": {"ωB97M-V": -546.9, "PBE0-D3(BJ)": -521.1, "r²SCAN-D4": -536.5, "LC-ωPBE-D3(BJ)": -535.5, "CCSD(T)": -557.8, "ωB97M-V in C-PCM": -549.1}, "energy_without_thermal_terms_by_ωB97M-V_kJ_per_mol": -563.2}, "starts_in_the_search": 8916, "series": ["Si–SiH₃, with OH or SiH₃ on the centre, in which what changes is the number of SiH₃ groups on the centre", "Si–SiH₃, with H or OH on the centre, in which what changes is the number of OH groups on the centre", "Si–SiH₃, with OH or F on the centre, in which what changes is the number of F groups on the centre", "M(OH)₃–M′H₃, in which what changes is the elements M and M′", "Si(OH)₃ bound to a larger piece of Si or SiGe, in which what changes is the group that leaves", "Si(OH)₃ bound to a substituted Si, in which what changes is the group that leaves", "Si(OH)₃ bound to a dopant, in which what changes is the group that leaves", "Si(OH)₃–SiH₃ with each etchant"], "structures_ang": {"the separate cluster": ["O -1.732 -1.015 0.006", "Si -0.203 -0.495 -0.323", "O 0.936 -1.598 0.124", "O -0.298 -0.325 -1.960", "Si 0.374 1.481 0.791", "H -1.951 -1.254 0.920", "H 0.886 -2.505 -0.220", "H 0.492 -0.037 -2.441", "H 0.319 1.281 2.263", "H -0.574 2.564 0.421", "H 1.750 1.904 0.418"], "the reactants' complex": ["O -3.059 -0.287 -1.205", "Si -1.457 -0.128 -0.755", "O -1.146 -0.487 0.769", "O -0.726 -1.188 -1.810", "Si -0.760 2.058 -1.286", "O 0.372 -2.572 1.009", "O 1.184 -2.389 -0.173", "O 2.706 -0.350 0.642", "O 0.728 0.796 2.090", "H -3.697 0.283 -0.749", "H -0.274 -1.779 0.954", "H 0.033 -1.663 -1.398", "H -1.036 2.419 -2.706", "H 0.706 2.226 -1.072", "H -1.438 3.083 -0.440", "H 1.823 -1.669 0.108", "H 3.418 -0.608 1.246", "H 2.045 0.134 1.207", "H 0.613 1.752 1.980", "H -0.036 0.368 1.589"], "saddle 1": ["O 0.052 3.045 0.654", "Si 0.238 1.374 0.343", "O 1.699 1.158 1.122", "O 0.211 1.601 -1.310", "Si -1.651 0.456 1.377", "O 1.216 -1.482 0.729", "O 0.443 -0.711 -0.228", "O 1.672 -0.907 -2.593", "O -1.382 -2.417 -1.252", "H 0.004 3.272 1.593", "H 1.934 0.212 1.190", "H 0.463 0.842 -1.857", "H -2.351 1.365 2.334", "H -2.667 0.054 0.362", "H -1.305 -0.776 2.146", "H 0.549 -1.763 1.382", "H 2.560 -0.534 -2.488", "H 1.293 -0.926 -1.673", "H -2.248 -2.088 -0.970", "H -0.732 -1.773 -0.861"], "intermediate 1": ["O 1.434 -2.266 -0.742", "Si 0.229 -1.108 -0.236", "O -0.505 -2.218 0.808", "O 1.303 -0.059 0.575", "Si -0.250 -0.712 -2.530", "O -1.152 0.085 -0.009", "O -1.703 0.197 1.352", "O 0.345 1.855 2.188", "O -0.666 2.749 -0.494", "H 1.710 -2.883 -0.047", "H -1.198 -1.791 1.338", "H 2.212 -0.390 0.608", "H -0.958 0.555 -2.869", "H -1.112 -1.812 -3.062", "H 0.985 -0.729 -3.370", "H -1.077 0.833 1.783", "H 0.859 1.190 1.660", "H 0.657 1.764 3.101", "H -0.263 2.958 0.363", "H -0.850 1.781 -0.415"], "saddle 2": ["O 0.772 -0.330 -2.906", "Si 0.066 -0.191 -1.377", "O -0.289 1.425 -0.978", "O -1.495 -0.681 -1.867", "Si 2.342 -0.018 -0.374", "O 0.194 -1.259 -0.051", "O -1.132 -2.114 0.368", "O -0.486 1.862 1.733", "O -1.788 -0.442 2.478", "H 0.143 -0.566 -3.606", "H -1.160 1.720 -1.291", "H -1.865 -1.272 -1.183", "H 2.409 0.415 1.056", "H 3.143 1.022 -1.108", "H 3.183 -1.252 -0.459", "H -1.388 -1.567 1.153", "H -0.371 1.738 0.759", "H 0.417 1.864 2.088", "H -1.302 0.392 2.256", "H -1.393 -0.748 3.308"], "the products' complex": ["O -2.567 -0.620 -1.507", "Si -1.141 -0.665 -0.663", "O 0.058 -0.140 -1.553", "O -0.994 -2.226 -0.138", "Si -0.668 1.488 1.542", "O -1.355 0.261 0.700", "O 2.426 -0.630 -0.537", "O 0.456 2.444 -1.931", "O 1.403 -2.462 1.207", "H -3.365 -0.912 -1.042", "H 1.529 -0.409 -0.951", "H -0.178 -2.401 0.392", "H -1.072 1.359 2.964", "H -1.135 2.801 1.031", "H 0.813 1.435 1.453", "H 2.707 0.185 -0.097", "H 0.270 1.466 -1.787", "H -0.403 2.876 -1.823", "H 1.871 -1.785 0.651", "H 1.346 -2.067 2.090"]}, "run_times": ["search by a learned potential (OrbMol-v2) plus a model of solvation, 4 runs (9 to 20 atoms): 36 to 1,580 s each on 16 vCPUs (AMD EPYC).", "convergence of saddles, with the descents to their ends, by B3LYP-D4 in C-PCM water, in PySCF, 2 runs (20 atoms): 500 to 536 s each on 8 vCPUs (AMD EPYC).", "relaxation of the lowest candidates by B3LYP-D4 in C-PCM water, in PySCF, 3 runs (20 atoms): 206 to 303 s each on 8 vCPUs (AMD EPYC).", "vibrations by B3LYP-D4 in C-PCM water, in PySCF, 5 runs (20 atoms): 351 to 490 s each on 16 vCPUs (AMD EPYC, Intel Xeon).", "relaxation of the lowest candidates by B3LYP-D4 in C-PCM water, in PySCF, 5 runs (3 to 12 atoms): 17 to 195 s each on 4 vCPUs (AMD EPYC).", "vibrations by B3LYP-D4 in C-PCM water, in PySCF, 5 runs (3 to 12 atoms): 7 to 177 s each on 4 vCPUs (AMD EPYC).", "search by a learned potential (OrbMol-v2) plus a model of solvation, 2 runs (3 to 4 atoms): 10 to 60 s each on 4 vCPUs (AMD EPYC).", "def2-TZVPD single points in PySCF, in four functionals in SMD water, and in ωB97M-V also in C-PCM and a vacuum, 10 runs (3 to 20 atoms): 18 to 489 s each on 4 vCPUs (AMD EPYC, Intel Xeon)."]}